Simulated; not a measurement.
{"formula": "CaPtGa3", "space_group": "I4mm", "property": "optical response and colour of a metal", "method": {"name": "r²SCAN", "program": "dft", "known_error": "In our tests on 21 metals, its reflectance near 633 nm missed the measured one by 4 percentage points in the median, but by 19 to 28 in copper, TiN and AuAl₂, and in an earlier test by 38 in VN."}, "notes": ["The spectrum is that of independent particles, without local fields or spin–orbit coupling. The free electrons' damping isn't calculated, but taken as 0.1 eV. The transitions between bands are smeared by 0.1 eV, and their lifetimes, which would smooth peaks and dips, are left out.", "A reflectance is a flat surface's at normal incidence, and the colour is that of its mirror reflection in daylight. They and ε are means over polarisations. The film is free-standing and has that mean ε, and the sunlight is AM1.5G. The sphere is far smaller than the wavelength, and a value for a range is a mean over photon energy.", "The lowest plasmon is taken as the first energy at which ε₁ rises through zero with an ε₂ under 2, or under 5 if that zero is sharp. The strongest peak of energy loss can lie far higher. Over 8 eV ε₁ often grazes zero, so the plasmon can be many eV wide, and another zero could have counted. Its energy hasn't been tested against measurement."], "structure": {"cell": {"a": 4.23, "c": 10.789}, "sites": [["Ca", "2a", 0, 0, 0], ["Pt", "2a", 0, 0, 0.3777], ["Ga", "2a", 0, 0, 0.6051], ["Ga", "4b", 0, 0.5, 0.2515]], "relaxed_in": "r²SCAN", "starting_structure": "a calculated one from the Materials Project"}, "values": {"unscreened_plasma_energy_of_free_electrons_eV": 6.04, "least_unscreened_plasma_energy_over_polarisations_eV": 5.86, "polarisation_of_plasmon_and_onset": "none, as they are those of the mean ε", "lowest_plasmon_eV": 13.84, "interband_onset_eV": null, "reflectance_percent": {"450 nm": 53, "550 nm": 71, "633 nm": 71, "650 nm": 71}, "permittivity_at_633_nm": {"ε1": -16, "ε2": 20}, "interband_ε2": {"0.5 eV": 32, "0.75 eV": 28, "1 eV": 30, "1.25 eV": 33, "1.5 eV": 34, "2 eV": 18, "3 eV": 7.9, "5 eV": 6.3}, "plasmonic_quality_−ε1/ε2_at_633_nm": 0.79, "colour_CIELAB": {"L*": 87, "a*": -4, "b*": 13, "C*": 14}, "sunlight_absorbed_by_an_opaque_piece_percent": 32, "daylight_through_a_10_nm_film_percent": 27, "width_of_hyperbolic_range_eV": 0.0, "absorption_of_a_small_sphere_in_water_um2_per_um3": {"400 to 700 nm": 22, "700 to 1350 nm": 4.0}, "mean_interband_ε2_from_800_to_2500_nm": 31}, "ground_state": {"method": "r²SCAN", "program": "dft", "energy_above_hull_meV_per_atom": 27, "magnetic_order": "none"}, "notes_on_the_results": {"notes": ["The free electrons' plasma energy is 6.04 eV (6.1 across c and 5.9 along c). With the transitions between bands, the lowest plasmon lies at 13.84 eV, where the mean ε₁ rises through zero and ε₂, with the free electrons' part, is 0.66.", "Up to 8 eV, the mean ε₂ of the transitions between bands has local peaks of 35 at 1.4 eV and 9.9 at 3.5 eV. It is already over 1 at 0.3 eV, the lowest energy that is looked at, so no onset is given. A clear window, in which it stays under 1 just above the plasmon, is looked for only where the plasmon lies under 5 eV.", "At 633 nm, depending on the polarisation, it reflects 72% across c and 69% along c, a contrast of 3 points.", "The absorption of a small sphere of it in water has no strong, clear peak between 0.5 and 5 eV, but rises to 85 μm² per μm³ by 5 eV. The sphere's plasmon needs ε₁ near −3.5 and a small ε₂.", "The remaining notes are on the crystal's structure and ground state.", "The crystal lies 27 meV per atom above another structure of this formula, one built by analogy with a form of EuPdGa₃, in space group Cmcm."]}, "run_times": {"this_property": ["r²SCAN single point with independent-particle optics (5 atoms, 600 k-points, 74 bands, k·p interpolation between the k-points): 44 s on 4 vCPUs (AMD EPYC)."]}}